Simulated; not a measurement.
{"formula": "Cs5Ce2Cl12", "space_group": "C2/m", "property": "plasma frequency and Fermi velocity", "method": {"name": "r²SCAN+U (U = 1 eV on Ce)", "program": "The DFT code and BoltzTraP2 26.3.1", "known_error": "In our tests on 28 metals, its plasma frequencies missed the measured ones by 13% in the median and were mostly too high, most of all in the magnets Fe and FeSn, at 1.7 and 2.6 times the measured."}, "notes": ["BoltzTraP2 interpolated the bands from 251 irreducible k-points. The sums over the Fermi surface are at 300 K, without spin–orbit coupling. The plasma frequency is Drude's, unscreened. All electrons are taken to have one mean free path λ, which isn't calculated. Correlations that make electrons heavier are left out.", "These figures depend on the U, and this method can leave a real Mott insulator metallic.", "These are the figures of the magnetic order that is given, and can change much with that order.", "Where Ce's 4f states lie at the Fermi level, their correlation can make the real velocity and plasma frequency far lower.", "The remaining notes are on the crystal's structure and ground state.", "r²SCAN+U can choose the wrong magnetic order, or give one to a crystal that really has none."], "caution": "Some of these results are doubtful; see the notes after them.", "values": {"plasma_frequency_eV": 0.04, "rms_fermi_velocity_1e5_m_per_s": 0.05, "resistivity_times_mean_free_path_1e-16_ohm_m2": null, "lowest_plasma_frequency_eV": 0.02, "highest_plasma_frequency_eV": 0.06, "resistivity_times_mean_free_path_along_best_axis_1e-16_ohm_m2": 684, "resistivity_times_mean_free_path_along_worst_axis_1e-16_ohm_m2": null, "spin_polarisation_of_current_percent": 100}, "structure": {"cell": {"a": 16.486, "b": 10.033, "c": 8.51, "beta": 101.4}, "sites": [["Cs", "2a", 0, 0, 0], ["Cs", "4i", 0.2509, 0, 0.5154], ["Cs", "4i", 0.3643, 0, 0.9844], ["Ce", "4h", 0, 0.2489, 0.5], ["Cl", "4i", 0.0696, 0, 0.6519], ["Cl", "4i", 0.4699, 0, 0.6652], ["Cl", "8j", 0.1035, 0.204, 0.2872], ["Cl", "8j", 0.1472, 0.2983, 0.7069]], "relaxed_in": "r²SCAN+U (U = 1 eV on Ce)", "starting_structure": "a calculated one from the Alexandria database"}, "ground_state": {"method": "r²SCAN+U", "program": "dft", "energy_above_hull_meV_per_atom": 71, "magnetic_order": "ferromagnetic", "kind_of_order_is_decided_in_this_method": false}, "notes_on_the_results": {"notes": ["The plasma frequency is 0.06 eV along b and 0.02 across that direction, with a root mean square of 0.04.", "The resistivity times λ is 684 × 10⁻¹⁶ Ω m² along b, 4300 at 19° from a and 6700 at 19° from the normal to the ab plane, with a harmonic mean of 1600. A product of over 999 isn't given as a value, since it is only rough, and the k-mesh's noise can make it far too low.", "The mean plasma frequency is 0.04 eV for the majority spin and 0.00 eV for the minority spin, which add in squares. In these sums the two spins have 0.97 and 0.00 states per eV and atom. With one relaxation time, the current's spin polarisation is 100%, in favour of the majority spin.", "A plasma frequency under 0.2 eV may be mostly the k-mesh's noise.", "The remaining notes are on the crystal's structure and ground state.", "The magnetic order is undecided, since the lowest states are too close to rank with confidence.", "The crystal comes out as a metal with its U, which suits insulators: a U favours moments, and an order of charges or orbitals that would open a gap can be missed."]}, "run_times": {"this_property": ["r²SCAN+U single point with band energies, 5 runs (19 atoms, 144 k-points, spin-polarised): from 2.1 min (bands at 40 k-points) to 4.5 min (bands at 320 k-points) on 16 vCPUs (Intel Xeon), summing to 18 min.", "BoltzTraP2, band interpolation and Boltzmann transport, 3 runs (19 atoms, 2 bands): from 2 s (40 irreducible k-points) to 2 s (251 irreducible k-points) on 4 vCPUs (AMD EPYC), summing to 6 s.", "Together these used 4.8 vCPU-hours."]}}